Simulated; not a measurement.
{"formula": "CuFe2S3", "space_group": "Pnma", "property": "relaxed structure and ground state", "method": {"name": "LAK", "program": "VASP 6.6.1", "in_general": "The crystal is relaxed with density functional theory in VASP, a plane-wave PAW code, using LAK, a meta-GGA functional, with spin. DFT starts from a learned potential's guess (PET-MAD or PET-OMat) where that lies near the starting structure, and from the starting structure too where the guess goes far. A few collinear magnetic orders are tried wherever a moment survives, and the relaxation keeps the starting symmetry unless such an order lowers it. All this is at 0 K, for perfectly ordered crystals, without zero-point energy, spin–orbit coupling, a Hubbard U or long-range dispersion forces. VASP gives the energies, forces and stresses, and our own optimiser moves the atoms and the cell, with the stress corrected for the finite cutoff."}, "values": {"volume_Å3_per_atom": 19.66, "density_g_per_cm3": 3.82, "formation_energy_eV_per_atom": -0.644, "band_gap_eV": 0.95, "least_direct_gap_eV": 0.99, "magnetic_order": "antiferromagnetic", "net_spin_moment_μB_per_formula_unit": 0.0, "largest_atomic_spin_moment_μB": 3.46}, "structure": {"cell": {"a": 6.352, "b": 11.301, "c": 6.573}, "sites": [["Cu", "4c", 0.1295, 0.25, 0.0864], ["Fe", "8d", 0.1388, 0.0859, 0.5828], ["S", "4c", 0.263, 0.25, 0.4145], ["S", "8d", 0.2286, 0.5859, 0.4102]], "relaxed_in": "LAK", "starting_structure": "a measured one from the Crystallography Open Database", "before_relaxation": {"space_group": "Pnma", "cell": {"a": 6.22, "b": 11.1, "c": 6.46}, "sites": [["Cu", "4c", 0.1227, 0.25, 0.0836], ["Fe", "8d", 0.1366, 0.0871, 0.5852], ["S", "4c", 0.2577, 0.25, 0.4143], ["S", "8d", 0.233, 0.5846, 0.4116]]}}, "measured": ["Measured at an unlisted temperature: a = 6.220 Å, b = 11.100 Å and c = 6.460 Å (McCammon et al., American Mineralogist 77, 937, 1992; COD 9001495). The relaxed volume is 5.8% larger. In the measured cell, the relaxed fractional coordinates put every atom within 0.05 Å of its measured place."], "notes_on_the_results": {"notes": ["Relaxed CuFe₂S₃: space group Pnma, 24 atoms in the primitive cell, 19.66 Å³ per atom, 3.82 g/cm³", "Neighbours: Cu has 4 S (1 at 2.32, 1 at 2.33 and 2 at 2.36 Å) [CuS₄ tetrahedron, angles 103 to 112°]. Fe has 4 S at 2.30 to 2.33 Å and 1 Fe at 2.84 Å [FeS₄ tetrahedron, angles 105 to 111°]. S1 has 2 Fe at 2.30 Å and 2 Cu at 2.32 and 2.33 Å. S2 has 3 Fe (1 at 2.31, 1 at 2.32 and 1 at 2.33 Å) and 1 Cu at 2.36 Å. The shortest Cu–Fe distance is 3.75 Å and Cu–Cu 3.84 Å.", "Formation energy: −0.644 eV per atom, from fcc Cu (space group Fm-3m), ferromagnetic bcc Fe (space group Im-3m) and orthorhombic S₈ (space group Fddd).", "Magnetism: antiferromagnetic, with no net moment. Spins are parallel out to 2.84 Å, and opposed in all of the Fe–Fe pairs at 3.71 Å and in all at 3.86 Å. The moments within atomic spheres, whose radii are about 0.4 of each atom's shortest bond and so grow with it, are Fe ±3.46, S2 ±0.06 μB.", "This is the lowest state found from 28 collinear starts. On the structure relaxed from parallel spins, rougher runs with fewer k-points give the states these energies in meV per Fe, by the share of Fe–Fe pairs that are opposed: this order (none at 2.90 Å, all at 3.73 Å and all at 3.89 Å), −264; none at 2.90 Å, none at 3.73 Å and all at 3.89 Å, −197; 1/4 at 2.90 Å, 3/4 at 3.73 Å and 3/4 at 3.89 Å, −178; none at 2.90 Å, all at 3.73 Å and half at 3.89 Å, −169; all at 2.90 Å, all at 3.73 Å and none at 3.89 Å, −63; parallel, 0. With each relaxed and with the full k-points, this state lies 285 meV per Fe below parallel spins. The list leaves out further states, from −142 up. In the list, the state at 0 is a metal.", "Band gap (LAK): 0.95 eV, indirect, from the zone-boundary point k = (0, 0.5, 0.5) to a point near k = (0.43, 0.46, 0.5). The least direct gap is 0.99 eV, at the zone-boundary point k = (0, 0.5, 0.5). Here k is in the reciprocal axes of the conventional cell."]}, "run_times": {"this_calculation": ["VASP, LAK single point (24 atoms, 18 k-points, spin-polarised, light settings): 34 min on 4 vCPUs (AMD EPYC).", "VASP, LAK single point, 31 runs: from 7.7 min (24 atoms, 75 k-points, light settings) to 2.0 h (24 atoms, 75 k-points, spin-polarised, light settings) on 16 vCPUs, summing to 19 h.", "The learned potential PET-OMat, finite-difference Hessian to precondition DFT's relaxation, 3 runs (24 atoms): 8 to 15 s each on 4 vCPUs (AMD EPYC), summing to 33 s.", "VASP, LAK relaxation, 2 runs (24 atoms, spin-polarised): 58 min (48 k-points, 5 steps) and 1.7 h (75 k-points, 13 steps) on 32 vCPUs (AMD EPYC).", "VASP, LAK relaxation (24 atoms, 12 k-points, spin-polarised, 4 steps): 26 min on 16 vCPUs (AMD EPYC).", "VASP, LAK single point with band energies (24 atoms, 48 k-points, bands at 147 k-points, spin-polarised): 58 min on 32 vCPUs (Intel Xeon).", "Together these used 431 vCPU-hours."]}}